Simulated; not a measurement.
{"formula": "Fe5Zn3", "space_group": "Cmmm", "property": "plasma frequency and Fermi velocity", "method": {"name": "r²SCAN", "program": "The DFT code and BoltzTraP2 26.3.1", "known_error": "In our tests on 28 metals, its plasma frequencies missed the measured ones by 13% in the median and were mostly too high, most of all in the magnets Fe and FeSn, at 1.7 and 2.6 times the measured."}, "notes": ["BoltzTraP2 interpolated the bands from 2294 irreducible k-points. The sums over the Fermi surface are at 300 K, without spin–orbit coupling. The plasma frequency is Drude's, unscreened. All electrons are taken to have one mean free path λ, which isn't calculated. Correlations that make electrons heavier are left out.", "These are the figures of the magnetic order that is given, and can change much with that order.", "The remaining notes are on the crystal's structure and ground state.", "r²SCAN puts the magnetic metals Cr, Fe and Co too low in energy beside many of their compounds, so one that has been made can seem unstable, most of all where that element is among its competing phases.", "r²SCAN can give a metal moments that are too large, or that the real one lacks, and can choose the wrong order."], "structure": {"cell": {"a": 7.532, "b": 7.38, "c": 3.553}, "sites": [["Fe", "2a", 0, 0, 0], ["Fe", "4e", 0.25, 0.25, 0], ["Fe", "4h", 0.2465, 0, 0.5], ["Zn", "2b", 0.5, 0, 0], ["Zn", "4j", 0, 0.2467, 0.5]], "relaxed_in": "r²SCAN", "starting_structure": "a calculated one from the Alexandria database"}, "values": {"plasma_frequency_eV": 5.15, "rms_fermi_velocity_1e5_m_per_s": 4.95, "resistivity_times_mean_free_path_1e-16_ohm_m2": 11.5, "lowest_plasma_frequency_eV": 4.58, "highest_plasma_frequency_eV": 5.51, "resistivity_times_mean_free_path_along_best_axis_1e-16_ohm_m2": 9.72, "resistivity_times_mean_free_path_along_worst_axis_1e-16_ohm_m2": 14.5, "spin_polarisation_of_current_percent": 59}, "ground_state": {"method": "r²SCAN", "program": "dft", "energy_above_hull_meV_per_atom": 21, "magnetic_order": "ferromagnetic"}, "notes_on_the_results": {"notes": ["The plasma frequency is 5.51 eV along a, 5.30 along c and 4.58 along b, with a root mean square of 5.15.", "The resistivity times λ is 9.72 × 10⁻¹⁶ Ω m² along c, 11.2 along a and 14.5 along b, with a harmonic mean of 11.5.", "The mean plasma frequency is 4.59 eV for the majority spin and 2.34 eV for the minority spin, which add in squares. In these sums the two spins have 0.13 and 0.38 states per eV and atom, with root-mean-square velocities of 8.76 and 2.60 × 10⁵ m/s. With one relaxation time, the current's spin polarisation is 59%, in favour of the majority spin."]}, "run_times": {"this_property": ["r²SCAN single point with band energies, 12 runs (8 atoms, 900 k-points, spin-polarised): from 18 s (bands at 342 k-points) to 33 s (bands at 320 k-points) on 16 vCPUs (AMD EPYC), summing to 4.9 min.", "BoltzTraP2, band interpolation and Boltzmann transport, 4 runs (8 atoms, 13 bands): from 28 s (138 irreducible k-points) to 71 s (2,294 irreducible k-points) on 4 vCPUs (AMD EPYC), summing to 2.8 min.", "Together these used 89 vCPU-minutes."]}}